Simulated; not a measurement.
{"formula": "CaGe0.5Sn0.5", "space_group": "Cmcm", "property": "random alloy", "of": {"alloy": "CaGe1-xSnx", "x": 0.5}, "method": {"name": "r²SCAN on a special quasirandom cell of 60 atoms, at 0 K and without the entropy of mixing", "program": "The DFT code, and icet 4.0 for the arrangement", "known_error": "We have no test on such alloys, and in our tests on eight alloys of two metals, the mixing energy missed the measured or fitted one by 17 meV per atom on average, and by 48 in Cu–Au."}, "notes": ["Neither end member was found to have moments, and the cell was calculated without spin.", "The distances are means over each shared site's 2 nearest atoms.", "r²SCAN puts grey tin, the reference for Sn, about 0.1 eV per atom too far below white tin, the metal (against the real difference in Mehl et al., arXiv:2010.07168). So a metal's formation energy can be about 0.1 eV too high for each Sn atom, as our fit to measured intermetallics also finds, with a wide scatter. That changes its energy above the hull only where elemental Sn is a competing phase."], "values": {"mixing_energy_meV_per_atom": 21.8, "interaction_parameter_eV_per_shared_site": 0.174, "formation_energy_eV_per_atom": -0.731, "density_g_per_cm3": 4.1, "volume_Å3_per_atom": 27.51, "volume_above_vegards_law_percent": 0.5, "mean_nearest_neighbour_distances_Å": {"Ge–Ge": 2.62, "Ge–Sn": 2.76, "Sn–Sn": 2.89}}, "structure": {"cell": {"a": 4.7, "b": 11.167, "c": 4.192}, "sites": [["Ca", "4c", 0, 0.1351, 0.25], [{"Ge": 0.5, "Sn": 0.5}, "4c", 0, 0.4197, 0.25]], "relaxed_in": "r²SCAN", "starting_structure": "one between the relaxed CaGe and CaSn, both begun in the structure of CaGe, which is a calculated one from the Materials Project"}, "ground_state": {"method": "r²SCAN", "program": "dft", "energy_above_hull_meV_per_atom": 22}, "notes_on_the_results": {"notes": ["The mixing energy takes the end members on the cell's own k-points, and would be 21.8 meV per atom with them on their usual meshes. In our tests on small cells of metals, the k-points left errors of up to 4 meV per atom in the mixing energy.", "The structure is the supercell's average, in CaGe's symmetry, and the atoms lie up to 0.14 Å from its sites. A learned potential took the relaxation's first steps, and DFT finished it.", "The formation energy is relative to fcc Ca, diamond Ge and grey Sn.", "Another structure of this formula, one from Alexandria in space group P2_1/m, lies 5 meV per atom below the crystal, which counts as a tie, and has nearly the same volume."]}, "run_times": {"this_property": ["r²SCAN single point, 3 runs (4 atoms): from 5 s (336 k-points, light settings) to 8 s (90 k-points, spin-polarised) on 4 vCPUs (AMD EPYC), summing to 20 s.", "r²SCAN relaxation (4 atoms, 420 k-points, 5 steps): 13 s on 4 vCPUs (AMD EPYC).", "r²SCAN relaxation (4 atoms, 2,400 k-points, 4 steps): 16 s on 16 vCPUs (AMD EPYC).", "r²SCAN single point with band energies (4 atoms, 448 k-points, bands at 347 k-points): 12 s on 4 vCPUs (AMD EPYC).", "The learned potential PET-MAD, first guess at the structure, which DFT may not use (4 atoms): 9 s on 4 vCPUs (AMD EPYC).", "r²SCAN single point, 5 runs (4 atoms): from 7 s (80 k-points, spin-polarised) to 25 s (960 k-points) on 4 vCPUs (AMD EPYC), summing to 74 s.", "r²SCAN single point (60 atoms, 4×4×4 k-mesh): 3.6 min on 16 vCPUs (AMD EPYC).", "r²SCAN relaxation (4 atoms, 336 k-points, 5 steps): 15 s on 4 vCPUs (AMD EPYC).", "r²SCAN relaxation, 2 runs (5 steps): 15 s (4 atoms, 1,760 k-points) and 2.6 min (60 atoms, 3×3×3 k-mesh) on 16 vCPUs (AMD EPYC).", "r²SCAN single point with band energies (4 atoms, 420 k-points, bands at 304 k-points): 15 s on 4 vCPUs (AMD EPYC).", "The learned potential PET-MAD, relaxations of the shaken end members, with the choice of their supercell, 2 runs: 29 s (60 atoms) and 58 s (96 atoms) on 4 vCPUs (AMD EPYC).", "HSE06 single point with band energies, 2 runs (4 atoms, bands at 7 k-points): 13 s (189 k-points) and 14 s (162 k-points) on 16 vCPUs (AMD EPYC).", "icet and the learned potential PET-MAD, search for a special quasirandom structure, and its relaxation to start DFT from (60 atoms): 61 s on 4 vCPUs (AMD EPYC).", "Together these used 2.2 vCPU-hours.", "Its runs, timed or not, include those on its pure end members."]}}